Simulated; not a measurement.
{"formula": "MgZnS2", "space_group": "Pmc2_1", "property": "point defect", "of": {"defect": "S vacancy", "site": ["S", "2a", 0, 0.1737, 0.3853]}, "method": {"name": "DD-RSH-CAM supercell at one k-point, with the atoms held where r²SCAN left them after a search in PBEsol, and corrected for its size", "program": "VASP 6.6.1, with our DFT code for the band gap and the permittivities, and pydefect 0.10.1 for the correction", "known_error": "Seven anion vacancies' levels were 0.2 eV from measured ones on average."}, "notes": ["Only the nearest neighbours are listed, so longer bonds may be left out.", "The remaining notes are on the crystal's structure and ground state.", "The gap in r²SCAN is typically 20 to 30% too narrow, by our tests."], "caution": "Some of these results are doubtful; see the notes after them.", "values": {"host_band_gap_eV": 4.8, "stable_charges": [2, 0, -1, -2], "transition_levels": [{"charges": "+2/0", "above_valence_band_eV": 2.75, "below_conduction_band_eV": 2.05}, {"charges": "0/-1", "above_valence_band_eV": 4.19, "below_conduction_band_eV": 0.61}, {"charges": "-1/-2", "above_valence_band_eV": 4.59, "below_conduction_band_eV": 0.21}]}, "structure": {"cell": {"a": 3.906, "b": 6.795, "c": 6.368}, "sites": [["Mg", "2a", 0, 0.1708, 0], ["Zn", "2b", 0.5, 0.336, 0.5], ["S", "2a", 0, 0.1737, 0.3853], ["S", "2b", 0.5, 0.3434, 0.8679]], "relaxed_in": "r²SCAN", "starting_structure": "a calculated one from the Alexandria database"}, "ground_state": {"method": "r²SCAN", "program": "our DFT code", "energy_above_hull_meV_per_atom": 26, "magnetic_order": "none"}, "notes_on_the_results": {"notes": ["Charges from +2 to −4 were calculated, in a supercell of 48 atoms whose images lie 10.1 Å apart. There, at one mean-value k-point, away from Γ, VASP relaxed 22 defect structures with PBEsol, and then, with r²SCAN, the best at each charge that the defect held. A relaxation stops, often at its first step in the second functional, once it is predicted to gain under 4 meV more in the first or 8 meV in the second, and that gain is counted. One that runs out of steps may have up to 50 meV left. The size correction (after Kumagai and Oba) uses a static permittivity of 7.1 to 7.6 by axis. Of two sites it is on the one that is lowest at a charge of +2, by 0.39 eV in PBEsol. Its other charges were started only there, and on another site its levels may differ.", "VASP then ran DD-RSH-CAM on six of the defect's structures and on the perfect cell, with the atoms held. Those are the states that were stable in r²SCAN or might become so, and the hybrid hasn't tested any other charge. The valence-band top is the perfect cell's highest level, moved by r²SCAN's step from its k-point to the true top, and the gap of 4.8 eV is DD-RSH-CAM's by our DFT code. DD-RSH-CAM's share of exact exchange falls from 100% at short range to 22% at long range, which is the inverse of the crystal's electronic permittivity, and is half way between at 0.4 Å.", "As the Fermi level rises through the gap, the defect's charge goes from +2 to 0, then −1, then −2. (+2/0) lies 2.75 eV above the valence-band top and 2.05 eV below the conduction-band bottom. It takes more than one electron at once (negative U), and there the charge +1 lies 0.22 eV higher. (0/−1) lies 4.19 eV above the valence-band top and 0.61 eV below the conduction-band bottom. (−1/−2) lies 4.59 eV above the valence-band top and 0.21 eV below the conduction-band bottom.", "Counting from the valence-band top, the study from r²SCAN's energies, in HSE06's gap of 3.9 eV, has (+2/0) at 2.20 eV; (0/−1) at 3.39 eV; (−1/−2) at 3.75 eV. That puts (+2/0) 1.68 eV, (0/−1) 0.49 eV and (−1/−2) 0.14 eV below HSE06's conduction-band bottom.", "At a charge of +2, one Mg atom nearby moves 1.0 Å away from the site, and then has 4 S at 2.36 to 2.76 Å, while one other Mg atom moves 0.7 Å away from the site. At a charge of 0, its 2 nearest Zn (at first 2.36 Å away) move by 0.1 to 0.5 Å inwards, and its 2 nearest Mg (at first 2.45 Å away) move about 0.25 Å inwards. At a charge of −1, with one unpaired electron and 59% of the atoms' spin on two Zn, its 2 nearest Zn (at first 2.36 Å away) move about 0.4 Å inwards, and its 2 nearest Mg (at first 2.45 Å away) move about 0.45 Å inwards. At a charge of −2, its 2 nearest Zn (at first 2.36 Å away) move about 0.45 Å inwards, and its 2 nearest Mg (at first 2.45 Å away) move about 0.55 Å inwards.", "That near the conduction-band bottom, and at so high a charge, (−1/−2) may not lie in the gap at all, given the error of the correction for the cell's size."]}, "run_times": {"this_property": ["Our DFT code, r²SCAN DFPT permittivity and Born charges with their ground state (8 atoms, 54 k-points, further k-points of its own for the field's response): 43 s on 4 vCPUs (AMD EPYC).", "Our DFT code, RPA@r²SCAN dielectric matrix at one q-point with its ground state (8 atoms, 4 k-points, 705 empty bands, 150 eV screening cutoff): 14 s on 16 vCPUs (AMD EPYC).", "Our DFT code, DD-RSH-CAM single point (8 atoms, 45 k-points): 22 s on 16 vCPUs (AMD EPYC).", "Our DFT code, DD-RSH-CAM's screened stand-in single point with band energies (8 atoms, 45 k-points, bands at 1 k-point): 36 s on 16 vCPUs (AMD EPYC).", "Our DFT code, r²SCAN single point (8 atoms, 54 k-points): 7 s on 4 vCPUs (AMD EPYC).", "Our DFT code, HSE06 single point with band energies (8 atoms, 45 k-points, bands at 1 k-point): 25 s on 16 vCPUs (AMD EPYC).", "Our DFT code, r²SCAN single point with band energies (8 atoms, 128 k-points, bands at 4 k-points): 10 s on 4 vCPUs (AMD EPYC).", "Our DFT code, r²SCAN DFPT Γ-point phonons, permittivity and Born charges with their ground state (8 atoms, 54 k-points, further k-points of its own for the field's response): 44 s on 16 vCPUs (Intel Xeon).", "pydefect, finite-size charge corrections, 29 runs: 2 to 4 s each on 4 vCPUs, summing to 66 s.", "Its runs, timed or not, include those on the perfect crystal, and the semilocal search for the defect's structures."]}}